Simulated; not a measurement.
{"formula": "KFeIrO6", "space_group": "C2", "property": "band gap", "method": {"name": "HSE06, without phonons or spin–orbit coupling", "program": "dft", "known_error": "In our tests on 44 magnetic insulators of 3d metals, HSE06 missed the measured gap, mostly an edge of absorption, by 0.7 eV on average, and was usually too wide."}, "notes": ["Whether the gap is direct is judged in the zone of the magnetic cell, which is twice as large as the crystal's primitive cell and folds its bands.", "Spin–orbit coupling, which is left out, may change this gap.", "An atomic sphere holds only a third to three quarters of a 4d or 5d ion's spin.", "The remaining notes are on the crystal's structure and ground state.", "The magnetic orders were compared without spin–orbit coupling, which is strong on Ir, and can change which is lowest.", "r²SCAN+U can choose the wrong magnetic order, or give one to a crystal that really has none."], "caution": "Some of these results are doubtful; see the notes after them.", "values": {"band_gap_eV": 1.74, "gap_type": "indirect, but nearly direct", "least_direct_gap_eV": 1.77, "band_gap_with_spin_orbit_eV": null, "sizes_of_the_largest_moments_within_atomic_spheres_μB": {"Fe": 3.22, "Ir": 0.67, "O": 0.11}}, "structure": {"cell": {"a": 5.319, "b": 8.621, "c": 5.859, "beta": 92.79}, "sites": [["K", "2a", 0, 0, 0], ["Fe", "2b", 0, 0.6808, 0.5], ["Ir", "2b", 0, 0.3378, 0.5], ["O", "4c", 0.1061, 0.5177, 0.6805], ["O", "4c", 0.184, 0.2187, 0.6977], ["O", "4c", 0.1958, 0.8222, 0.6684]], "relaxed_in": "r²SCAN+U (U = 2.5 eV on Fe)", "starting_structure": "a calculated one from the Alexandria database"}, "ground_state": {"method": "r²SCAN+U", "program": "dft", "energy_above_hull_meV_per_atom": 107, "band_gap_eV": 0.68, "band_gap_with_spin_orbit_eV": 0.59, "magnetic_order": "antiferromagnetic", "kind_of_order_is_decided_in_this_method": false}, "notes_on_the_results": {"notes": ["HSE06 can hold up moments and open a false gap in a compound of a 4d or 5d metal that is really a metal, as many ruthenates and molybdates are.", "HSE06 with spin–orbit coupling isn't set up here for magnets. The change that the coupling makes in r²SCAN+U would leave a gap of 1.65 eV, but what it does to this partly filled shell there needn't hold in HSE06.", "The remaining notes are on the crystal's structure and ground state.", "The crystal's relaxation began in space group P312 with 9 atoms in the primitive cell, and didn't keep that symmetry.", "The magnetic order is undecided, since the lowest states are too close to rank with confidence."]}, "run_times": {"this_property": ["HSE06 single point with band energies (18 atoms, 30 k-points, bands at 9 k-points, spin-polarised): 82 s on 16 vCPUs (Intel Xeon)."]}}